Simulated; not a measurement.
{"series": "Wet etching by H₂O₂, as an oxidant, with 1 further water molecule: In(OH)₂(H₂O) bound to an element of group V", "what_changes": "the group that leaves", "about": "These values are gathered from the members' own records, and the series may have further members that aren't given here. A pair of members is compared in the methods that have both. The methods disagree on it if two put it in opposite orders, each by more than any stated margin, and it's otherwise too close to tell if one is within that margin. Signs are counted likewise. A percentage is null where the mean size is within the margin. Agreement between methods doesn't show that they're right.", "quantities": [{"quantity": "the free-energy barrier at 25 °C, in kJ/mol, as the largest rise from the separate reactants, their complex or an intermediate", "methods_and_checks": ["Each cluster is a free molecule, whose name gives the bond that breaks after a dash, or as atoms 1 and 2 of its SMILES, and one step's rate isn't a film's etch rate. The functionals' values are def2-TZVPD single points by PySCF 2.15.1, in SMD water unless another continuum is named, on B3LYP-D4's structures, which a learned potential proposed, and with B3LYP-D4's vibrations. Any CCSD(T) is Psi4 1.11's DLPNO, with MP2's correction to the basis limit and ωB97M-V's solvation. The separate reactants are the cluster alone, and the etchant with its waters, each at 1 mol/L but for water, which is pure. Every method's barrier is along the path whose top is the lowest found by ωB97M-V, though it may start from a minimum beside that path, and every method's highest free energy is on that same path, which needn't be the lowest by the other methods. These calculations missed their check against measurements. ωB97M-V's barriers are 13 kJ/mol (17%) off on average for molecules in water, and order 49 of 53 clearly different pairs rightly, but its differences are about as far off as the measured ones are large. Against films' etch rates it's 27 kJ/mol (30%) off for Si, Ge and their compounds, and 44 (54%) too low for metals' oxides. It orders only 24 of 35 clear pairs of films rightly, and wrongly makes nitride faster than silica in dilute HF, and Ge slower than Si in H₂O₂.", "A metal starts with at most four neighbours here, fewer than it has in many solids, and so may react far more easily than its film. Its levels include its uptake of water, which is taken to be fast, so they aren't like for like with a nonmetal's. It can take up only the case's own few waters, which it shares with any second metal, so it may still have too few.", "In our oxidations by peroxides, ωB97M-V is on average 14 kJ/mol (about 12% of the barrier) above CCSD(T) at 100 highest saddles whose O–O is over 1.7 Å, by up to 49, but on average level with it at 292 shorter ones. So a barrier with a long O–O is probably too high, and its choice between two mechanisms with unlike O–O lengths is unreliable.", "The products' complex is the lowest oxidised form that was found, which may lie further steps beyond the last saddle."], "members": [{"member": "In(OH)₂(H₂O)–PH₂", "note": "Oxidation in several steps.", "ωB97M-V": 122.1, "PBE0-D3(BJ)": 109.8, "r²SCAN-D4": 73.7, "LC-ωPBE-D3(BJ)": 141.9, "CCSD(T)": 99.5, "ωB97M-V in C-PCM": 127.4}, {"member": "In(OH)₂(H₂O)–AsH₂", "note": "Oxidation in several steps.", "ωB97M-V": 120.3, "PBE0-D3(BJ)": 108.2, "r²SCAN-D4": 73.3, "LC-ωPBE-D3(BJ)": 138.4, "ωB97M-V in C-PCM": 128.9}], "agreement": {"margin": 4.0, "all methods": {"on_each_member's_sign": {"agree": 2, "disagree": 0}, "on_each_pair's_order": {"agree": 0, "disagree": 0, "too_close_to_tell": 1}}, "PBE0-D3(BJ) against ωB97M-V": {"on_each_member's_sign": {"agree": 2, "disagree": 0}, "on_each_pair's_order": {"agree": 0, "disagree": 0, "too_close_to_tell": 1}, "mean_difference": -12.2, "mean_absolute_difference_as_percent_of_the_mean_size": 10.1, "mean_absolute_difference_in_changes_between_members_as_percent_of_their_mean_size": null}, "r²SCAN-D4 against ωB97M-V": {"on_each_member's_sign": {"agree": 2, "disagree": 0}, "on_each_pair's_order": {"agree": 0, "disagree": 0, "too_close_to_tell": 1}, "mean_difference": -47.7, "mean_absolute_difference_as_percent_of_the_mean_size": 39.4, "mean_absolute_difference_in_changes_between_members_as_percent_of_their_mean_size": null}, "LC-ωPBE-D3(BJ) against ωB97M-V": {"on_each_member's_sign": {"agree": 2, "disagree": 0}, "on_each_pair's_order": {"agree": 0, "disagree": 0, "too_close_to_tell": 1}, "mean_difference": 19.0, "mean_absolute_difference_as_percent_of_the_mean_size": 15.6, "mean_absolute_difference_in_changes_between_members_as_percent_of_their_mean_size": null}, "ωB97M-V in C-PCM against ωB97M-V": {"on_each_member's_sign": {"agree": 2, "disagree": 0}, "on_each_pair's_order": {"agree": 0, "disagree": 0, "too_close_to_tell": 1}, "mean_difference": 6.95, "mean_absolute_difference_as_percent_of_the_mean_size": 5.7, "mean_absolute_difference_in_changes_between_members_as_percent_of_their_mean_size": null}}}, {"quantity": "the path's highest free energy above the separate reactants at 25 °C, in kJ/mol", "methods_and_checks": ["Each cluster is a free molecule, whose name gives the bond that breaks after a dash, or as atoms 1 and 2 of its SMILES, and one step's rate isn't a film's etch rate. The functionals' values are def2-TZVPD single points by PySCF 2.15.1, in SMD water unless another continuum is named, on B3LYP-D4's structures, which a learned potential proposed, and with B3LYP-D4's vibrations. Any CCSD(T) is Psi4 1.11's DLPNO, with MP2's correction to the basis limit and ωB97M-V's solvation. The separate reactants are the cluster alone, and the etchant with its waters, each at 1 mol/L but for water, which is pure. Every method's barrier is along the path whose top is the lowest found by ωB97M-V, though it may start from a minimum beside that path, and every method's highest free energy is on that same path, which needn't be the lowest by the other methods. These calculations missed their check against measurements. ωB97M-V's barriers are 13 kJ/mol (17%) off on average for molecules in water, and order 49 of 53 clearly different pairs rightly, but its differences are about as far off as the measured ones are large. Against films' etch rates it's 27 kJ/mol (30%) off for Si, Ge and their compounds, and 44 (54%) too low for metals' oxides. It orders only 24 of 35 clear pairs of films rightly, and wrongly makes nitride faster than silica in dilute HF, and Ge slower than Si in H₂O₂.", "A metal starts with at most four neighbours here, fewer than it has in many solids, and so may react far more easily than its film. Its levels include its uptake of water, which is taken to be fast, so they aren't like for like with a nonmetal's. It can take up only the case's own few waters, which it shares with any second metal, so it may still have too few.", "In our oxidations by peroxides, ωB97M-V is on average 14 kJ/mol (about 12% of the barrier) above CCSD(T) at 100 highest saddles whose O–O is over 1.7 Å, by up to 49, but on average level with it at 292 shorter ones. So a barrier with a long O–O is probably too high, and its choice between two mechanisms with unlike O–O lengths is unreliable.", "The products' complex is the lowest oxidised form that was found, which may lie further steps beyond the last saddle."], "members": [{"member": "In(OH)₂(H₂O)–PH₂", "ωB97M-V": 121.9, "PBE0-D3(BJ)": 100.3, "r²SCAN-D4": 61.2, "LC-ωPBE-D3(BJ)": 141.9, "CCSD(T)": 99.5, "ωB97M-V in C-PCM": 118.2}, {"member": "In(OH)₂(H₂O)–AsH₂", "ωB97M-V": 118.7, "PBE0-D3(BJ)": 97.0, "r²SCAN-D4": 58.9, "LC-ωPBE-D3(BJ)": 137.4, "ωB97M-V in C-PCM": 118.1}], "agreement": {"margin": 4.0, "all methods": {"on_each_member's_sign": {"agree": 2, "disagree": 0}, "on_each_pair's_order": {"agree": 0, "disagree": 0, "too_close_to_tell": 1}}, "PBE0-D3(BJ) against ωB97M-V": {"on_each_member's_sign": {"agree": 2, "disagree": 0}, "on_each_pair's_order": {"agree": 0, "disagree": 0, "too_close_to_tell": 1}, "mean_difference": -21.7, "mean_absolute_difference_as_percent_of_the_mean_size": 18.0, "mean_absolute_difference_in_changes_between_members_as_percent_of_their_mean_size": null}, "r²SCAN-D4 against ωB97M-V": {"on_each_member's_sign": {"agree": 2, "disagree": 0}, "on_each_pair's_order": {"agree": 0, "disagree": 0, "too_close_to_tell": 1}, "mean_difference": -60.2, "mean_absolute_difference_as_percent_of_the_mean_size": 50.1, "mean_absolute_difference_in_changes_between_members_as_percent_of_their_mean_size": null}, "LC-ωPBE-D3(BJ) against ωB97M-V": {"on_each_member's_sign": {"agree": 2, "disagree": 0}, "on_each_pair's_order": {"agree": 0, "disagree": 0, "too_close_to_tell": 1}, "mean_difference": 19.4, "mean_absolute_difference_as_percent_of_the_mean_size": 16.1, "mean_absolute_difference_in_changes_between_members_as_percent_of_their_mean_size": null}, "ωB97M-V in C-PCM against ωB97M-V": {"on_each_member's_sign": {"agree": 2, "disagree": 0}, "on_each_pair's_order": {"agree": 0, "disagree": 0, "too_close_to_tell": 1}, "mean_difference": -2.15, "mean_absolute_difference_as_percent_of_the_mean_size": 1.8, "mean_absolute_difference_in_changes_between_members_as_percent_of_their_mean_size": null}}}, {"quantity": "the free energy of the whole reaction with the neutral reagent, between separate molecules with no explicit water at 25 °C, in kJ/mol", "methods_and_checks": ["Each cluster is a free molecule, whose name gives the bond that breaks after a dash, or as atoms 1 and 2 of its SMILES, and one step's rate isn't a film's etch rate. The functionals' values are def2-TZVPD single points by PySCF 2.15.1, in SMD water unless another continuum is named, on B3LYP-D4's structures, which a learned potential proposed, and with B3LYP-D4's vibrations. Any CCSD(T) is Psi4 1.11's DLPNO, with MP2's correction to the basis limit and ωB97M-V's solvation. The separate reactants are the cluster alone, and the etchant with its waters, each at 1 mol/L but for water, which is pure.", "Against eight measured equilibria, ωB97M-V's net reactions are 28 kJ/mol (109%) too favourable for the four in which HF replaces a borate's OH, and 6 (47%) off on average for the rest."], "members": [{"member": "In(OH)₂(H₂O)–PH₂", "ωB97M-V": -296.6, "PBE0-D3(BJ)": -282.3, "r²SCAN-D4": -287.9, "LC-ωPBE-D3(BJ)": -300.1, "CCSD(T)": -305.8, "ωB97M-V in C-PCM": -290.0}, {"member": "In(OH)₂(H₂O)–AsH₂", "note": "The form of [OH][In]([OH])(<-[OH2])[O][AsH2] that is used has OH(As)(In) and OH(In) in place of the named form's O(As)(In) and OH₂(In), since none was found that is clearly lower by ωB97M-V.", "ωB97M-V": -264.9, "PBE0-D3(BJ)": -246.2, "r²SCAN-D4": -252.5, "LC-ωPBE-D3(BJ)": -268.7, "CCSD(T)": -273.3, "ωB97M-V in C-PCM": -247.3}], "agreement": {"margin": 4.0, "all methods": {"on_each_member's_sign": {"agree": 2, "disagree": 0}, "on_each_pair's_order": {"agree": 1, "disagree": 0}}, "PBE0-D3(BJ) against ωB97M-V": {"on_each_member's_sign": {"agree": 2, "disagree": 0}, "on_each_pair's_order": {"agree": 1, "disagree": 0}, "mean_difference": 16.5, "mean_absolute_difference_as_percent_of_the_mean_size": 5.9, "mean_absolute_difference_in_changes_between_members_as_percent_of_their_mean_size": 13.9}, "r²SCAN-D4 against ωB97M-V": {"on_each_member's_sign": {"agree": 2, "disagree": 0}, "on_each_pair's_order": {"agree": 1, "disagree": 0}, "mean_difference": 10.6, "mean_absolute_difference_as_percent_of_the_mean_size": 3.8, "mean_absolute_difference_in_changes_between_members_as_percent_of_their_mean_size": 11.7}, "LC-ωPBE-D3(BJ) against ωB97M-V": {"on_each_member's_sign": {"agree": 2, "disagree": 0}, "on_each_pair's_order": {"agree": 1, "disagree": 0}, "mean_difference": -3.65, "mean_absolute_difference_as_percent_of_the_mean_size": 1.3, "mean_absolute_difference_in_changes_between_members_as_percent_of_their_mean_size": 0.9}, "CCSD(T) against ωB97M-V": {"on_each_member's_sign": {"agree": 2, "disagree": 0}, "on_each_pair's_order": {"agree": 1, "disagree": 0}, "mean_difference": -8.8, "mean_absolute_difference_as_percent_of_the_mean_size": 3.1, "mean_absolute_difference_in_changes_between_members_as_percent_of_their_mean_size": 2.5}, "ωB97M-V in C-PCM against ωB97M-V": {"on_each_member's_sign": {"agree": 2, "disagree": 0}, "on_each_pair's_order": {"agree": 1, "disagree": 0}, "mean_difference": 12.1, "mean_absolute_difference_as_percent_of_the_mean_size": 4.3, "mean_absolute_difference_in_changes_between_members_as_percent_of_their_mean_size": 34.7}}}]}